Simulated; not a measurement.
{"formula": "La2NiIr3Ga4", "space_group": "P-4m2", "property": "relaxed structure and formation energy", "method": {"name": "r²SCAN", "program": "dft", "known_error": "On alloys and other crystals with few anions or none in our tests, it missed measured formation enthalpies by 0.05 eV per atom and volumes by 1.5% on average. Its competing phases and elements may have used any of our builds. Put on one zero, their energies agreed within 0.13 meV per atom in nine of ten, but about one magnetic run in fifty ended in another state."}, "notes": ["A learned potential took the relaxation's first steps, and DFT finished it. No distortion of lower symmetry was looked for, except any that an order of spins or orbitals brings, so the crystal may be unstable against one.", "The values with spin–orbit coupling rest on a further run, with no atom moved. All the others leave it out.", "The hull is built from a list of measured and predicted phases of these elements, in the same method. Most of those were relaxed by a learned potential and then loosely by DFT, which in a few left the potential's cell as it was.", "In our tests the cohesive energies of 22 transition metals missed by 0.4 eV per atom on average, and a compound carries its elements' errors in proportion.", "The states at the Fermi level are averaged over about 0.1 eV.", "A label such as Ir1 counts that element's sites, in the structure's order.", "The formation energy is relative to double hcp La, ferromagnetic fcc Ni, fcc Ir and α-Ga.", "Our list of phases has no other structure of this formula, so none was compared."], "values": {"formation_energy_eV_per_atom": -0.747, "energy_above_hull_meV_per_atom": 18, "cohesive_energy_eV_per_atom": 5.27, "band_gap_eV": 0.0, "states_at_fermi_level_per_eV_per_atom": 0.54, "unenhanced_sommerfeld_coefficient_mJ_per_K2_per_mol_of_atoms": 1.28, "density_g_per_cm3": 10.64, "volume_Å3_per_atom": 18.6, "magnetic_order": "none", "formation_energy_with_spin_orbit_eV_per_atom": -0.738, "band_gap_with_spin_orbit_eV": 0.0, "states_at_fermi_level_with_spin_orbit_per_eV_per_atom": 0.58, "dimensions_of_bonding": 3, "is_polar": false, "nearest_neighbours_Å": {"Ir–Ga": 2.46, "Ni–Ga": 2.46, "La–Ir": 3.24}, "neighbours": {"La": "6 Ir (4 at 3.24 and 2 at 3.31 Å), 8 Ga (4 at 3.26 and 4 at 3.38 Å) and 2 Ni at 3.31 Å", "Ni": "4 Ga at 2.46 Å, 4 Ir at 2.99 Å and 4 La at 3.31 Å [distorted cuboctahedron]", "Ir1": "4 Ga at 2.46 Å, 4 Ni at 2.99 Å and 4 La at 3.31 Å [distorted cuboctahedron]", "Ir2": "5 Ga at 2.54 Å and 4 La at 3.24 Å", "Ga1 and Ga2": "4 Ir at 2.54 Å, 4 Ga at 2.99 Å and 4 La at 3.38 Å [distorted cuboctahedron]", "Ga3": "2 Ni at 2.46 Å, 3 Ir (2 at 2.46 and 1 at 2.54 Å) and 4 La at 3.26 Å"}, "lowest_mixture_of_other_formulas": [{"formula": "LaIr2Ga2", "space_group": "P4/nmm", "share_of_atoms": 0.438, "formation_energy_eV_per_atom": -0.823, "structure_is_from": "OQMD"}, {"formula": "La2Ir3Ga5", "space_group": "Ibam", "share_of_atoms": 0.375, "formation_energy_eV_per_atom": -0.831, "structure_is_from": "Alexandria"}, {"formula": "LaNi4Ga", "space_group": "Cmmm", "share_of_atoms": 0.15, "formation_energy_eV_per_atom": -0.408, "structure_is_by_analogy": true}, {"formula": "LaIrGa", "space_group": "Pnma", "share_of_atoms": 0.037, "formation_energy_eV_per_atom": -0.853, "structure_is_by_analogy": true}], "energy_above_that_mixture_meV_per_atom": 18}, "structure": {"cell": {"a": 4.233, "c": 10.381}, "sites": [["La", "2g", 0, 0.5, 0.2457], ["Ni", "1a", 0, 0, 0], ["Ir", "1b", 0.5, 0.5, 0], ["Ir", "2g", 0, 0.5, 0.6347], ["Ga", "1c", 0.5, 0.5, 0.5], ["Ga", "1d", 0, 0, 0.5], ["Ga", "2g", 0, 0.5, 0.8791]], "relaxed_in": "r²SCAN", "before_relaxation": {"source": "a calculated one from the Alexandria database", "space_group": "P-4m2", "cell": {"a": 4.258, "c": 10.481}, "sites": [["La", "2g", 0, 0.5, 0.2448], ["Ni", "1a", 0, 0, 0], ["Ir", "1b", 0.5, 0.5, 0], ["Ir", "2g", 0, 0.5, 0.6359], ["Ga", "1c", 0.5, 0.5, 0.5], ["Ga", "1d", 0, 0, 0.5], ["Ga", "2g", 0, 0.5, 0.8782]]}}, "notes_on_the_results": {"notes": ["No lower state came from starting with parallel or opposed spins."]}, "run_times": {"relaxation_and_ground_state": ["The learned potential PET-OMat, first guess at the structure, which DFT may not use (10 atoms): 15 s on 4 vCPUs (AMD EPYC).", "r²SCAN single point, 8 runs (10 atoms): from 15 s (196 k-points, light settings) to 33 s (486 k-points) on 4 vCPUs (AMD EPYC), summing to 3.0 min.", "r²SCAN single point, 3 runs (20 atoms, spin-polarised, light settings): from 23 s (98 k-points) to 28 s (128 k-points) on 16 vCPUs (AMD EPYC), summing to 78 s.", "r²SCAN relaxation (10 atoms, 196 k-points, 5 steps): 31 s on 4 vCPUs (AMD EPYC).", "r²SCAN single point with band energies (10 atoms, 256 k-points, bands at 126 k-points): 15 s on 16 vCPUs (AMD EPYC).", "r²SCAN single point with density of states (10 atoms, 147 k-points, 1,176-point k-mesh for the density of states): 30 s on 4 vCPUs (AMD EPYC).", "r²SCAN+SOC single point with density of states (10 atoms, 147 k-points, 1,176-point k-mesh for the density of states): 37 s on 16 vCPUs (AMD EPYC).", "Together these used 52 vCPU-minutes."]}}